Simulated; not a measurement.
{"formula": "BaCaMg2Si2", "space_group": "P-3m1", "property": "relaxed structure and formation energy", "method": {"name": "r²SCAN", "program": "dft", "known_error": "On alloys and other crystals with few anions or none in our tests, it missed measured formation enthalpies by 0.05 eV per atom and volumes by 1.5% on average. Its competing phases and elements may have used any of our builds. Put on one zero, their energies agreed within 0.13 meV per atom in nine of ten, but about one magnetic run in fifty ended in another state."}, "notes": ["A learned potential took the relaxation's first steps, and DFT finished it. No distortion of lower symmetry was looked for, except any that an order of spins or orbitals brings, so the crystal may be unstable against one.", "The hull is built from a list of measured and predicted phases of these elements, in the same method. Most of those were relaxed by a learned potential and then loosely by DFT, which in a few left the potential's cell as it was.", "The states at the Fermi level are averaged over about 0.1 eV.", "The formation energy is relative to bcc Ba, fcc Ca, hcp Mg and diamond Si.", "Our list of phases has no other structure of this formula, so none was compared."], "structure": {"cell": {"a": 4.704, "c": 8.171}, "sites": [["Ba", "1a", 0, 0, 0], ["Ca", "1b", 0, 0, 0.5], ["Mg", "2d", "1/3", "2/3", 0.3237], ["Si", "2d", "1/3", "2/3", 0.7121]], "relaxed_in": "r²SCAN", "before_relaxation": {"source": "a calculated one from the Alexandria database", "space_group": "P-3m1", "cell": {"a": 4.725, "c": 8.125}, "sites": [["Ba", "1a", 0, 0, 0], ["Ca", "1b", 0, 0, 0.5], ["Mg", "2d", "1/3", "2/3", 0.3195], ["Si", "2d", "1/3", "2/3", 0.7124]]}}, "values": {"formation_energy_eV_per_atom": -0.425, "energy_above_hull_meV_per_atom": 65, "cohesive_energy_eV_per_atom": 3.24, "band_gap_eV": 0.0, "states_at_fermi_level_per_eV_per_atom": 0.1, "unenhanced_sommerfeld_coefficient_mJ_per_K2_per_mol_of_atoms": 0.24, "density_g_per_cm3": 2.99, "volume_Å3_per_atom": 26.1, "magnetic_order": "none", "dimensions_of_bonding": 3, "is_polar": false, "nearest_neighbours_Å": {"Mg–Si": 2.73, "Ca–Mg": 3.07, "Ba–Si": 3.59}, "neighbours": {"Ba": "6 Si at 3.59 Å and 6 Mg at 3.79 Å", "Ca": "6 Mg at 3.07 Å and 6 Si at 3.22 Å", "Mg": "4 Si (3 at 2.73 and 1 at 3.17 Å), 3 Ca at 3.07 Å and 3 Ba at 3.79 Å", "Si": "4 Mg (3 at 2.73 and 1 at 3.17 Å), 3 Ca at 3.22 Å and 3 Ba at 3.59 Å"}, "shortest_distances_of_other_pairs_Å": {"Mg–Mg": 3.96}, "lowest_mixture_of_other_formulas": [{"formula": "BaMgSi", "space_group": "P4/nmm", "share_of_atoms": 0.5, "formation_energy_eV_per_atom": -0.477, "structure_is_from": "the Materials Project"}, {"formula": "CaMgSi", "space_group": "Pnma", "share_of_atoms": 0.5, "formation_energy_eV_per_atom": -0.503, "structure_is_from": "the Materials Project"}], "energy_above_that_mixture_meV_per_atom": 65}, "notes_on_the_results": {"notes": ["No moments survive from a start with parallel spins.", "It has no gap, as the valence and conduction bands overlap, by at least 0.50 eV."]}, "run_times": {"relaxation_and_ground_state": ["The learned potential PET-MAD, first guess at the structure, which DFT may not use (6 atoms): 12 s on 4 vCPUs (Intel Xeon).", "r²SCAN single point, 4 runs (6 atoms): from 6 s (75 k-points, spin-polarised) to 9 s (648 k-points) on 4 vCPUs (AMD EPYC), summing to 29 s.", "r²SCAN relaxation (6 atoms, 288 k-points, 6 steps): 13 s on 4 vCPUs (AMD EPYC).", "r²SCAN single point with band energies, 2 runs (6 atoms, 375 k-points): 8 s (bands at 11 k-points) and 12 s (bands at 161 k-points) on 4 vCPUs (AMD EPYC).", "r²SCAN single point with band energies (6 atoms, 375 k-points, bands at 627 k-points): 12 s on 16 vCPUs (AMD EPYC).", "Together these used 8.1 vCPU-minutes."]}}